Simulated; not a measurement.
{"material": "amorphous Al₆₆La₃₄ oxide", "nominal_atomic_percent": {"Al": 26.4, "La": 13.6, "O": 60.0}, "how_its_cells_were_made": "The learned potential PET-MAD-S 1.6 cooled 6 melts of about 100 atoms (starting temperature 3300 to 3900 K) at 73 to 86 K/ps, with its pressure corrected to DFT's, to 45% of their starting temperature, and then to 300 K in a few ps. VASP, in r²SCAN+rVV10 without spin, then relaxed each glass's atoms and volume at 0 K. Springs kept the hot anions from pairing. So fast a quench leaves more disorder than a real glass has, and the composition may really crystallise or unmix.", "cell": "Number 1 of 6. One cell's values scatter about the glass's.", "atoms_in_the_cell": {"Al": 26, "La": 14, "O": 60}, "structure": {"method": "A learned potential's quench, last relaxed in r²SCAN+rVV10 by our DFT code.", "cubic_cell_side_angstrom": 10.964, "positions_angstrom": {"Al": [[9.52, 0.23, 10.01], [8.33, 4.58, 2.97], [6.81, 0.94, 2.31], [0.0, 5.11, 0.29], [5.25, 10.13, 0.02], [9.97, 1.99, 2.0], [7.86, 9.18, 1.13], [1.47, 10.34, 3.32], [2.91, 0.86, 0.7], [3.5, 8.56, 4.78], [0.55, 2.44, 10.46], [2.93, 8.75, 1.73], [7.6, 9.45, 6.08], [1.41, 3.8, 2.22], [6.34, 3.96, 5.62], [1.53, 6.11, 8.48], [4.87, 2.75, 0.48], [9.27, 10.84, 3.86], [8.07, 7.5, 3.82], [7.88, 6.23, 0.41], [5.84, 7.0, 5.68], [0.63, 1.54, 5.31], [1.3, 0.63, 8.65], [10.63, 3.73, 8.28], [5.56, 0.03, 5.04], [2.62, 0.04, 6.32]], "La": [[8.4, 1.44, 6.81], [7.94, 3.16, 10.61], [5.04, 5.41, 2.84], [5.19, 1.08, 8.29], [10.94, 8.23, 10.25], [3.91, 8.6, 8.1], [5.48, 4.89, 8.55], [10.86, 8.92, 6.74], [7.46, 8.18, 8.91], [9.38, 5.78, 6.25], [0.08, 7.32, 2.99], [3.43, 6.45, 10.92], [3.58, 2.25, 3.95], [2.3, 5.14, 5.63]], "O": [[8.34, 1.26, 9.21], [4.72, 4.11, 4.96], [3.13, 5.53, 8.08], [5.79, 9.91, 9.32], [5.78, 1.15, 3.71], [0.59, 2.3, 8.66], [4.14, 0.87, 5.93], [6.43, 7.0, 4.04], [1.59, 7.89, 8.4], [10.93, 10.49, 9.15], [2.46, 10.6, 1.89], [10.15, 1.48, 0.26], [6.37, 2.86, 6.99], [0.44, 5.29, 2.05], [0.49, 6.8, 5.31], [4.58, 4.59, 0.57], [9.94, 1.16, 4.94], [8.66, 8.51, 2.53], [5.14, 7.08, 9.22], [6.54, 10.38, 1.3], [5.56, 2.89, 9.77], [1.3, 3.68, 0.45], [2.27, 8.73, 3.51], [9.08, 6.01, 3.74], [9.65, 6.41, 0.4], [6.32, 8.3, 6.76], [7.44, 5.39, 9.87], [6.58, 5.57, 6.45], [7.76, 10.36, 4.57], [1.12, 6.02, 10.18], [3.82, 7.17, 2.09], [9.16, 3.51, 1.85], [10.23, 3.95, 10.02], [1.75, 1.1, 10.42], [1.55, 2.99, 5.52], [8.94, 9.73, 10.79], [7.14, 7.82, 0.3], [8.79, 9.95, 7.29], [0.58, 2.27, 2.73], [7.54, 3.86, 4.37], [1.41, 8.12, 1.05], [9.27, 3.59, 7.24], [1.92, 0.5, 4.56], [7.26, 5.33, 1.78], [4.06, 7.03, 5.48], [0.49, 5.08, 7.53], [8.66, 0.84, 2.48], [8.67, 8.05, 5.41], [0.91, 0.49, 6.8], [3.92, 9.02, 0.24], [4.49, 0.76, 10.87], [2.95, 0.03, 8.16], [9.67, 7.41, 8.12], [4.86, 9.53, 4.46], [6.4, 2.33, 1.32], [6.45, 10.91, 6.58], [10.76, 9.94, 3.52], [3.45, 2.3, 1.56], [2.68, 4.39, 3.29], [2.59, 9.26, 6.13]]}}, "density": {"method": "The volume that VASP's r²SCAN+rVV10 gave after the learned potential's quench.", "known_error": "It was 4% from the measured density (root mean square) in 45 oxide glasses and dense films.", "g_per_cm3": 4.54}, "thermal_conductivity": {"method": "Calculated by the harmonic theory of Allen and Feldman, in r²SCAN+rVV10 without spin, by our plane-wave PAW DFT code. That relaxed the cell's atoms again at its volume, to 0.003 eV/Å, and found its force constants by perturbation theory, at 500 eV and Γ. They were interpolated to 4×4×4 wavevectors, with the long-ranged forces of the Born charges. A mode's diffusivity sums its couplings to the others by the heat flux, and we gave that sum's delta function a Gaussian's standard deviation of 1.2 meV, which is four spacings of the lower half of the modes. The modes have Bose–Einstein statistics, and the structure is frozen at every temperature. Anharmonicity, the long free paths of sound waves, any electrons' heat and a film's interfaces are left out.", "known_error": "It usually reads low, and it failed its check on films. For about 55 bulk oxide glasses at room temperature, it gave a median 0.8 of the measured value, and 0.65 to 1.1 for eight in ten. About a quarter of those were measured as diffusivities, which we multiplied by our own heat capacities. For 19 oxide and nitride films the median was 0.8 too, but that range was 0.5 to 1.6, and it predicted the changes between one laboratory's films no better than assuming none. In–Zn and In–Ga–Zn oxides read 0.45 to 0.75, and no oxide of Hf or Zr could be checked. Other temperatures are nearly unchecked, and the cold values can be much lower still, as Si₃N₄'s was at 100 K.", "at_300_k_w_per_m_k": 0.907, "along_x_y_and_z_at_300_k_w_per_m_k": [0.92, 0.902, 0.9], "by_temperature_w_per_m_k": {"100 K": 0.413, "150 K": 0.599, "200 K": 0.737, "250 K": 0.836, "300 K": 0.907, "400 K": 0.998, "500 K": 1.05, "600 K": 1.08}}, "dielectric_response": {"method": "Perturbation theory in r²SCAN+rVV10 by our DFT code, on a shifted 2×2×2 mesh, with the ions' part from the harmonic modes at Γ. One soft mode can dominate that part in a cell.", "known_error": "These weren't themselves checked against measurements. In 356 oxide cells both constants were a median 2% above those of a method in VASP, whose static constant erred by about 25% against measured oxides. That one was 1.6 to 1.8 times too high for five of nine films with much La or Zr, and only 0.4 to 0.6 of the four highest measured constants, those of Nb₂O₅, SrTa₂O₆, LaLuO₃ and a bismuth borate.", "electronic_dielectric_constant": 3.37, "static_dielectric_constant": 14.2, "mean_born_charges_e": {"Al": 2.73, "La": 3.94, "O": -2.1}}, "run_times": ["r²SCAN+rVV10 relaxation, perturbation theory with a field and Allen–Feldman sums in our DFT code (100 atoms): 403 s on 16 vCPUs (AMD EPYC)."]}